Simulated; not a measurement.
{"formula": "In3NpBr7", "space_group": "Cm", "property": "orbital make-up of the electronic states", "method": {"name": "r²SCAN+U (U = 1 eV on Np), with Löwdin's projections of the states", "program": "dft", "known_error": "We haven't tested it with a U on an f shell, and without a U another choice of orbitals often changes a share by 10 to 60% of itself, and typically moves a centre by 0.1 eV, or by 0.3 for an early metal's d and 0.7 for a metal's p."}, "notes": ["The DFT code projects the states on free atoms' orbitals, made orthogonal by Löwdin's method, and our own script averages over energy, so counts and shares are approximate.", "A shell's centre is the mean energy of the middle 80% of its filled states, over all its element's atoms, and its marks are the means around their 10% and 90% points. Its count includes its share of the bonds, so a formally empty shell has one too.", "Energies are from the valence-band top, and states are counted down to −12 eV, or −17 for In 5s, In 5p, Np 6d and Br 4p. A shell may have gaps between its marks, so its centre is a mean and needn't be a level. Weight in a distant band can pull a mark far out, and the centre too.", "The U lowers the filled states of the shell that it acts on and raises the empty ones, so these figures depend on its size.", "In reality the 5f states of Np are much changed by spin–orbit coupling and by correlation, which are left out, so their figures are only a rough guide.", "The shares of the highest filled and the lowest empty state are means over any states that are degenerate with them. Those within 0.3 eV can differ, since a flatter band nearby can outweigh that state.", "The rest of the states lies in shells that aren't named, such as most elements' outer s, or in no orbital, as between the atoms. Most metals' empty p shells aren't projected on, so their neighbours' counts and shares take in part of that weight.", "The d shell of Np is wide enough to take in part of the neighbours' states, so its weight in the filled states can be too high.", "These states are calculated without spin–orbit coupling, which would split Br 4p and In 5p.", "The remaining notes are on the crystal's structure and ground state.", "The ground state's moments on neptunium are the spins alone, without the orbital moments that spin–orbit coupling brings. The real moments on neptunium, and their order, may be quite different, or they may vanish.", "r²SCAN+U can choose the wrong magnetic order, or give one to a crystal that really has none."], "caution": "The crystal's structure or ground state is in some doubt; see the notes after the results.", "structure": {"cell": {"a": 11.463, "b": 9.544, "c": 9.234, "beta": 128.37}, "sites": [["In", "2a", 0, 0, 0], ["In", "4b", 0.0171, 0.3007, 0.423], ["Np", "2a", 0.434, 0, 0.8654], ["Br", "2a", 0.1049, 0, 0.49], ["Br", "2a", 0.2622, 0, -0.0181], ["Br", "2a", 0.6541, 0, 0.8237], ["Br", "4b", 0.1175, 0.3134, 0.1669], ["Br", "4b", 0.3669, 0.2705, 0.685]], "relaxed_in": "r²SCAN+U (U = 1 eV on Np)", "starting_structure": "a calculated one from the Alexandria database"}, "values": {"filled_shells": {"In 5s": {"electrons_per_atom": 1.9, "centre_eV": -2.45, "lower_mark_eV": -4.7, "upper_mark_eV": -0.2}, "In 5p": {"electrons_per_atom": 0.8, "centre_eV": null, "lower_mark_eV": null, "upper_mark_eV": -1.1}, "Np 6d": {"electrons_per_atom": 2.1, "centre_eV": null, "lower_mark_eV": null, "upper_mark_eV": -1.9}, "Np 5f": {"electrons_per_atom": 3.8, "centre_eV": -2.08, "lower_mark_eV": -2.9, "upper_mark_eV": -1.1}, "Br 4p": {"electrons_per_atom": 5.3, "centre_eV": -2.43, "lower_mark_eV": -3.9, "upper_mark_eV": -1.2}}, "shares_within_0.3_eV_of_the_valence_band_top_percent": {"In 5s": 44, "Br 4p": 42, "Np 5f": 7, "In 5p": 3, "Np 6d": 2, "the rest": 1}, "shares_within_0.3_eV_of_the_conduction_band_bottom_percent": {"Np 5f": 82, "Br 4p": 13, "In 5s": 2, "In 5p": 1, "Np 6d": 1, "the rest": 1}, "shares_of_the_highest_filled_state_percent": {"In 5s": 51, "Br 4p": 41, "In 5p": 5, "Np 5f": 2, "the rest": 1}, "shares_of_the_lowest_empty_state_percent": {"Np 5f": 85, "Br 4p": 10, "In 5s": 1, "In 5p": 1, "Np 6d": 1, "the rest": 1}}, "ground_state": {"method": "r²SCAN+U", "program": "dft", "energy_above_hull_meV_per_atom": 134, "magnetic_order": "antiferromagnetic"}, "notes_on_the_results": {"notes": ["Part of In 5p lies far down, among the s bands, which pull its lower mark down to −14.6 eV, and can pull its centre too, which comes out at −4.27 eV, so neither is given as a value.", "Part of Np 6d lies far down, among the s bands, which pull its lower mark down to −14.7 eV, and can pull its centre too, which comes out at −4.69 eV, so neither is given as a value.", "The remaining notes are on the crystal's structure and ground state.", "The crystal's relaxation moved far from the starting structure.", "The spins lie 7.5 Å or more apart and hardly couple, so they would be paramagnetic at all but the lowest temperatures.", "The electrons with a U may settle in several states, and this is the lowest that a search found in this cell."]}, "run_times": {"this_property": ["r²SCAN+U single point with density of states (22 atoms, 60 k-points, 280-point k-mesh for the density of states, spin-polarised): 12 min on 16 vCPUs (Intel Xeon)."]}}